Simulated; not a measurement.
{"subject": "A step of wet etching: the Si–Si bond of Si(GeH₃)₂(OH)–SiH₃, attacked in water by H₂O₂, as an oxidant, with 3 further water molecules", "context": "The cluster is a free molecule that stands for one site of SiGe, with no lattice to hold it. The etchant is met in peroxide baths. Clusters and etchants are crossed systematically, so this needn't be a workable etch, and one step's rate isn't a film's etch rate.", "cluster_smiles": "O[Si:1]([GeH3])([GeH3])[SiH3:2]", "etchant_smiles": "[OH:3][OH:4]", "numbered_atoms": "1 is the centre, 2 leaves it, and 3 or an atom like it attacks, and parts from 4. Protons on N, O, S and halogens are free to move, so the names are of the starting forms.", "total_charge": 0, "method": {"search": "A learned potential (OrbMol-v2), with a correction for the solvent that we fitted to DFT, searched at random for the complexes, intermediates and saddles, with protons passing directly or by way of the other molecules. It kept only paths on which the named etchant breaks the named bond, though a water may bind the centre too, and which leave the cluster's other bonds whole. So an attack by another of the molecules, on another bond or on a capping group may be faster. Most of that search ran on a quicker network that we taught to copy the potential, which then refined the lowest. All structures are closed shells, so no path by way of radicals, or of the solid's own electrons and holes, was searched.", "structures_and_vibrations": "B3LYP-D4 in PySCF, in a C-PCM continuum of water with SMD's radii (but at least 2 Å for metals), then converged the lowest candidates, followed each saddle downhill to both its ends by relaxations in short steps, and gave the vibrations, by differences of its forces. Its basis is def2-SVP on H to F, and def2-TZVP on heavier atoms without the main groups' f functions, with diffuse functions on N, chalcogens and halogens. Every structure, vibration and energy here is from DFT or beyond. ", "energies": "Final energies are single points by PySCF, in the def2-TZVPD basis with density fitting, in SMD's continuum of water at 25 °C, with SMD18's radii for Br and I and at least 2 Å for each metal. Elements past Kr have def2's scalar-relativistic core potentials, and there is no other relativity, no spin–orbit coupling and no counterpoise correction. The second continuum is C-PCM, with 1.2 times the van der Waals radii (1.32 Å for H, and at least 2.4 Å for metals) and no surface tensions. The values in a vacuum are on the same structures. There most ions with two or more negative charges don't bind their last electrons, which only the basis holds in. CCSD(T) is a composite estimate of its basis limit in a vacuum, with ωB97M-V's solvation energy added: Hartree–Fock in quadruple zeta, MP2's correlation extrapolated from triple and quadruple zeta (both by PySCF), and Psi4's DLPNO-CCSD(T) less its local MP2 in triple zeta, with its normal cut-offs, but for a tight one on pairs and looser ones on triples. The bases are jun-cc-pV(n+d)Z for H, B to F and Al to Cl, cc-pwCVnZ for the d block, and aug-cc-pwCVnZ less its highest diffuse shell for the heavier p block, with core potentials from Cu on. The d block's outer cores and the heavier p block's d shells are correlated, and other cores are frozen. On 14 small reactions of ours, the local approximation was 0.014 eV (0.6% of their mean size) from canonical CCSD(T) on average, and at most 0.04 eV (3%), and bound every complex a little too weakly.", "charges_and_bond_orders": "Charges, Wiberg's bond orders (both in intrinsic atomic orbitals) and frontier levels are ωB97M-V's in SMD. Atoms are numbered by their lines in that point's own structure, and angles are in degrees.", "free_energies": "A free energy adds to each method's energy the zero-point and thermal terms of a rigid rotor and harmonic oscillator, with Grimme's free-rotor entropy for soft modes, at 1 mol/L. Each state is the lowest arrangement that was found for it, with no symmetry number or entropy of conformers, so values are for one bond. Changes of conformer and of hydrogen bonds, the moves of protons away from an intermediate's centre or within the reactants' and products' complexes, and a metal's uptake of water are all taken to be fast.", "barriers_and_rates": "The barrier is the largest rise in free energy along the path, from the separate reactants, their complex, or any intermediate that is reached before that rise's top. B3LYP-D4, with estimated thermal terms, judges which minima off the path are so reached. But where such a minimum seemed deep enough to raise the barrier, and its way in lay within about 30 kJ/mol of that top, ωB97M-V at 25 °C settles it for all methods. Every method's barrier is along the path that is lowest by ωB97M-V, which needn't be its own lowest. Rates are Eyring's, with no tunnelling or recrossing. The continuum is that of pure water at 25 °C at every temperature, which is a rough stand-in for a hot or concentrated bath, and its own entropy is counted in the energy. Bringing molecules together costs a gas's entropy here, so a barrier from the separate reactants probably grows too fast with temperature, by roughly 15 kJ/mol in 100 K, and these rates give no reliable activation energy."}, "known_errors": "These calculations missed their check against measurements, in every method. On 31 measured rates of molecules in water, ωB97M-V's barriers are 13 kJ/mol (17%) off on average, which is over a hundredfold in rate. It orders 49 of 53 clearly different pairs of molecules' rates rightly, but its differences are about as far off as the measured ones are large. Against 19 etch rates of Si, Ge and their compounds, each taken as one site's barrier, it's 27 kJ/mol (30%) off, and orders only 16 of 21 clear pairs rightly, so it doesn't predict selectivities. Its 22 activation energies are 30 kJ/mol (51%) too low on average. No molecule tested an oxidation, fluoride's attack on Si, or any bond of Si or Ge but Si–O, and nothing tested HfO₂, ZrO₂, a low-k film or any III–V compound but AlN. For Si–Si and Si–H bonds, ωB97M-V's barriers are 4 kJ/mol (5%) off on average against five etch rates of silicon, in baths with no oxidant. In our oxidations by peroxides, ωB97M-V is on average 14 kJ/mol (about 12% of the barrier) above CCSD(T) at 100 highest saddles whose O–O is over 1.7 Å, by up to 49, but on average level with it at 292 shorter ones. So a barrier with a long O–O is probably too high, and its choice between two mechanisms with unlike O–O lengths is unreliable. The products' complex is the lowest oxidised form that was found, which may lie further steps beyond the last saddle. In our own tests, three new searches in place of the one, with an earlier and less thorough way of following them up, moved 102 barriers by 4 kJ/mol (6%) on average, 13 of them by over 10, and by at most 26. Converging and vibrating the structures again in a triple-zeta basis on every atom moved 21 smaller cases' barriers by 1.2 kJ/mol (1.4%) on average, and by at most 4. The forces leave out the grid's response. Adding it, on a finer grid, moved 34 structures' free energies by 0.3 kJ/mol on average (0.4% of a typical barrier), and by at most 3.", "separate_reactants": {"about": "The zero of every level is the cluster alone at 1 mol/L, and the etchant together with its waters at 1 mol/L, each in the continuum.", "cluster": {"centre": "Si2", "centre's_charge": 0.59, "centre's_neighbours": [{"atoms": "Si2–Si3", "group": "SiH₃, which leaves", "length_ang": 2.346, "bond_order": 0.97, "charge": 0.39}, {"atoms": "Si2–O1", "group": "OH", "length_ang": 1.681, "bond_order": 0.74, "charge": -0.9, "hydrogen_bonds_accepted": 0, "angle_from_the_leaving_atom": 105}, {"atoms": "Si2–Ge4", "group": "GeH₃", "length_ang": 2.4, "bond_order": 0.94, "charge": 0.19, "angle_from_the_leaving_atom": 110}, {"atoms": "Si2–Ge5", "group": "GeH₃", "length_ang": 2.4, "bond_order": 0.94, "charge": 0.19, "angle_from_the_leaving_atom": 110}], "highest_filled_eV": -9.068, "lowest_empty_eV": 0.81}, "etchant_with_its_waters": {"molecules": "H₂O₂ + 3 H₂O", "highest_filled_eV": -10.452}}, "mechanism": "oxidation in several steps", "lowest_path_found": [{"point": "the reactants' complex", "molecules": "Ge₂Si₂H₁₀O + H₂O₂ + 3 H₂O", "free_energy_at_25_C_kJ_per_mol": {"ωB97M-V": 22.3, "PBE0-D3(BJ)": 15.7, "r²SCAN-D4": 17.5, "LC-ωPBE-D3(BJ)": 20.7, "ωB97M-V in C-PCM": 31.3}, "energy_without_thermal_terms_by_ωB97M-V_kJ_per_mol": -36.9, "centre": "Si2", "centre's_charge": 0.58, "centre's_neighbours": [{"atoms": "Si2–Si5", "group": "SiH₃, which leaves", "length_ang": 2.355, "bond_order": 0.96, "charge": 0.37}, {"atoms": "Si2–O1", "group": "OH", "length_ang": 1.676, "bond_order": 0.74, "charge": -0.88, "hydrogen_bonds_accepted": 1, "angle_from_the_leaving_atom": 110}, {"atoms": "Si2–Ge3", "group": "GeH₃", "length_ang": 2.393, "bond_order": 0.97, "charge": 0.23, "angle_from_the_leaving_atom": 109}, {"atoms": "Si2–Ge4", "group": "GeH₃", "length_ang": 2.402, "bond_order": 0.94, "charge": 0.19, "angle_from_the_leaving_atom": 108}], "imaginary_modes_counted_as_real_per_cm": ["82i"]}, {"point": "saddle 1", "what": "Between the two ends of its descents, Si2–O6 forms and H22 moves from O6 to O10.", "unstable_mode_per_cm": "404i", "that_mode_mostly_changes": ["O6–H22", "O10–H22"], "free_energy_at_25_C_kJ_per_mol": {"ωB97M-V": 73.2, "PBE0-D3(BJ)": 69.7, "r²SCAN-D4": 57.3, "LC-ωPBE-D3(BJ)": 77.7, "ωB97M-V in C-PCM": 72.1}, "energy_without_thermal_terms_by_ωB97M-V_kJ_per_mol": 22.6, "note": "By ωB97M-V, with the thermal terms, it lies under a neighbouring minimum, and so is no barrier from that side.", "centre": "Si2", "centre's_charge": 0.71, "centre's_neighbours": [{"atoms": "Si2–Si5", "group": "SiH₃, which leaves", "length_ang": 2.348, "bond_order": 0.94, "charge": 0.35}, {"atoms": "Si2–O1", "group": "OH", "length_ang": 1.719, "bond_order": 0.66, "charge": -0.85, "hydrogen_bonds_accepted": 1, "angle_from_the_leaving_atom": 120}, {"atoms": "Si2–Ge3", "group": "GeH₃", "length_ang": 2.507, "bond_order": 0.79, "charge": 0.03, "angle_from_the_leaving_atom": 95}, {"atoms": "Si2–Ge4", "group": "GeH₃", "length_ang": 2.409, "bond_order": 0.92, "charge": 0.18, "angle_from_the_leaving_atom": 117}, {"atoms": "Si2–O6", "group": "O(O)", "length_ang": 2.008, "bond_order": 0.32, "charge": -0.47, "hydrogen_bonds_accepted": 1, "angle_from_the_leaving_atom": 90}], "other_changing_bonds": [{"atoms": "O6–H22", "length_ang": 1.275, "bond_order": 0.36}, {"atoms": "O10–H22", "length_ang": 1.152, "bond_order": 0.48}]}, {"point": "intermediate 1", "what": "an adduct", "molecules": "Ge₂Si₂H₁₁O₃⁻ + H₃O⁺ + 2 H₂O", "free_energy_at_25_C_kJ_per_mol": {"ωB97M-V": 78.1, "PBE0-D3(BJ)": 74.1, "r²SCAN-D4": 61.6, "LC-ωPBE-D3(BJ)": 85.7, "ωB97M-V in C-PCM": 83.1}, "energy_without_thermal_terms_by_ωB97M-V_kJ_per_mol": 17.2, "centre": "Si2", "centre's_charge": 0.77, "centre's_neighbours": [{"atoms": "Si2–Si5", "group": "SiH₃, which leaves", "length_ang": 2.35, "bond_order": 0.93, "charge": 0.33}, {"atoms": "Si2–O1", "group": "OH", "length_ang": 1.724, "bond_order": 0.65, "charge": -0.85, "hydrogen_bonds_accepted": 1, "angle_from_the_leaving_atom": 119}, {"atoms": "Si2–Ge3", "group": "GeH₃", "length_ang": 2.543, "bond_order": 0.74, "charge": -0.01, "angle_from_the_leaving_atom": 93}, {"atoms": "Si2–Ge4", "group": "GeH₃", "length_ang": 2.416, "bond_order": 0.89, "charge": 0.16, "angle_from_the_leaving_atom": 116}, {"atoms": "Si2–O6", "group": "O(O)", "length_ang": 1.887, "bond_order": 0.41, "charge": -0.51, "hydrogen_bonds_accepted": 1, "angle_from_the_leaving_atom": 94}]}, {"point": "saddle 2", "what": "Between the two ends of its descents, Si5–O6 forms, Si2–Si5 breaks, O6–O7 breaks and H24 moves from O8 to O7.", "unstable_mode_per_cm": "444i", "that_mode_mostly_changes": ["O6–O7", "Si5–O6"], "free_energy_at_25_C_kJ_per_mol": {"ωB97M-V": 113.4, "PBE0-D3(BJ)": 97.2, "r²SCAN-D4": 63.8, "LC-ωPBE-D3(BJ)": 135.0, "ωB97M-V in C-PCM": 113.7}, "energy_without_thermal_terms_by_ωB97M-V_kJ_per_mol": 53.6, "centre": "Si2", "centre's_charge": 0.84, "centre's_neighbours": [{"atoms": "Si2–Si5", "group": "SiH₃, which leaves", "length_ang": 2.417, "bond_order": 0.76, "charge": 0.35}, {"atoms": "Si2–O1", "group": "OH", "length_ang": 1.72, "bond_order": 0.64, "charge": -0.84, "hydrogen_bonds_accepted": 1, "angle_from_the_leaving_atom": 128}, {"atoms": "Si2–Ge3", "group": "GeH₃", "length_ang": 2.403, "bond_order": 0.9, "charge": 0.14, "angle_from_the_leaving_atom": 117}, {"atoms": "Si2–Ge4", "group": "GeH₃", "length_ang": 2.522, "bond_order": 0.75, "charge": 0.03, "angle_from_the_leaving_atom": 88}, {"atoms": "Si2–O6", "group": "O(O)", "length_ang": 1.794, "bond_order": 0.52, "charge": -0.56, "hydrogen_bonds_accepted": 1, "angle_from_the_leaving_atom": 74}], "other_changing_bonds": [{"atoms": "Si5–O6", "length_ang": 2.576, "bond_order": 0.14}, {"atoms": "O6–O7", "length_ang": 1.624, "bond_order": 0.8}, {"atoms": "O7–H24", "length_ang": 1.527, "bond_order": 0.18}, {"atoms": "O8–H24", "length_ang": 1.029, "bond_order": 0.65}]}, {"point": "the products' complex", "molecules": "Ge₂Si₂H₁₀O₂ + 4 H₂O", "free_energy_at_25_C_kJ_per_mol": {"ωB97M-V": -500.6, "PBE0-D3(BJ)": -477.2, "r²SCAN-D4": -492.1, "LC-ωPBE-D3(BJ)": -490.7, "ωB97M-V in C-PCM": -503.3}, "energy_without_thermal_terms_by_ωB97M-V_kJ_per_mol": -562.5, "centre": "Si2", "centre's_charge": 1.11, "centre's_neighbours": [{"atoms": "Si2–Si5", "group": "SiH₃(O), which leaves", "length_ang": 3.162, "bond_order": 0, "charge": 1.01}, {"atoms": "Si2–O1", "group": "OH", "length_ang": 1.657, "bond_order": 0.77, "charge": -0.89, "hydrogen_bonds_accepted": 1}, {"atoms": "Si2–Ge3", "group": "GeH₃", "length_ang": 2.393, "bond_order": 0.93, "charge": 0.18}, {"atoms": "Si2–Ge4", "group": "GeH₃", "length_ang": 2.393, "bond_order": 0.92, "charge": 0.17}, {"atoms": "Si2–O6", "group": "O(Si)", "length_ang": 1.657, "bond_order": 0.71, "charge": -1.0, "hydrogen_bonds_accepted": 0}]}], "barrier": {"at_25_C_kJ_per_mol": {"ωB97M-V": 113.4, "PBE0-D3(BJ)": 97.2, "r²SCAN-D4": 63.8, "LC-ωPBE-D3(BJ)": 135.0, "ωB97M-V in C-PCM": 113.7}, "range_over_the_methods_kJ_per_mol": 71.2, "that_range_as_percent_of_ωB97M-V's_barrier": 63, "by_ωB97M-V_it_runs": "from the separate reactants to saddle 2", "its_parts_by_ωB97M-V_kJ_per_mol": {"energy_in_a_vacuum": -0.9, "the_continuum": 54.5, "zero_point_energy": 1.4, "thermal_enthalpy": -3.7, "minus_T_times_entropy": 62.1}, "the_same_rise_by_the_structures'_B3LYP-D4_kJ_per_mol": 102.3}, "rates": [{"celsius": 25, "barrier_by_ωB97M-V_kJ_per_mol": 113.4, "log10_of_the_rate_per_second_with_1_mol_per_L_of_etchant": {"ωB97M-V": -7.1, "PBE0-D3(BJ)": -4.2, "r²SCAN-D4": 1.6, "LC-ωPBE-D3(BJ)": -10.9, "ωB97M-V in C-PCM": -7.1}, "log10_of_the_dilute_rate_constant_from_the_separate_reactants_by_ωB97M-V_L_per_mol_s": -7.1}, {"celsius": 80, "barrier_by_ωB97M-V_kJ_per_mol": 125.0, "log10_of_the_rate_per_second_with_1_mol_per_L_of_etchant": {"ωB97M-V": -5.6, "PBE0-D3(BJ)": -3.2, "r²SCAN-D4": 1.7, "LC-ωPBE-D3(BJ)": -8.8, "ωB97M-V in C-PCM": -5.7}}], "another_path": {"mechanism": "oxidation in several steps", "points": ["the reactants' complex", "saddle 1", "intermediate 1", {"point": "saddle 3", "what": "Between the two ends of its descents, H21 moves from O10 to O1.", "unstable_mode_per_cm": "592i", "that_mode_mostly_changes": ["O1–H21", "O10–H21"], "free_energy_at_25_C_kJ_per_mol": {"ωB97M-V": 83.6, "PBE0-D3(BJ)": 79.2, "r²SCAN-D4": 64.7, "LC-ωPBE-D3(BJ)": 90.2, "ωB97M-V in C-PCM": 86.9}, "energy_without_thermal_terms_by_ωB97M-V_kJ_per_mol": 33.5, "centre": "Si2", "centre's_charge": 0.78, "centre's_neighbours": [{"atoms": "Si2–Si5", "group": "SiH₃, which leaves", "length_ang": 2.351, "bond_order": 0.93, "charge": 0.34}, {"atoms": "Si2–O1", "group": "OH", "length_ang": 1.754, "bond_order": 0.59, "charge": -0.77, "hydrogen_bonds_accepted": 1, "angle_from_the_leaving_atom": 117}, {"atoms": "Si2–Ge3", "group": "GeH₃", "length_ang": 2.552, "bond_order": 0.73, "charge": -0.01, "angle_from_the_leaving_atom": 92}, {"atoms": "Si2–Ge4", "group": "GeH₃", "length_ang": 2.418, "bond_order": 0.89, "charge": 0.17, "angle_from_the_leaving_atom": 121}, {"atoms": "Si2–O6", "group": "O(O)", "length_ang": 1.837, "bond_order": 0.45, "charge": -0.54, "hydrogen_bonds_accepted": 1, "angle_from_the_leaving_atom": 95}], "other_changing_bonds": [{"atoms": "O1–H21", "length_ang": 1.218, "bond_order": 0.41}, {"atoms": "O10–H21", "length_ang": 1.198, "bond_order": 0.43}]}, {"point": "intermediate 2", "what": "an adduct", "molecules": "Ge₂Si₂H₁₂O₃ + 3 H₂O", "free_energy_at_25_C_kJ_per_mol": {"ωB97M-V": 76.7, "PBE0-D3(BJ)": 79.5, "r²SCAN-D4": 65.3, "LC-ωPBE-D3(BJ)": 88.0, "ωB97M-V in C-PCM": 71.5}, "energy_without_thermal_terms_by_ωB97M-V_kJ_per_mol": 24.3, "centre": "Si2", "centre's_charge": 0.68, "centre's_neighbours": [{"atoms": "Si2–Si5", "group": "SiH₃, which leaves", "length_ang": 2.347, "bond_order": 0.95, "charge": 0.35}, {"atoms": "Si2–O1", "group": "OH₂", "length_ang": 1.987, "bond_order": 0.34, "charge": -0.72, "hydrogen_bonds_accepted": 0, "angle_from_the_leaving_atom": 92}, {"atoms": "Si2–Ge3", "group": "GeH₃", "length_ang": 2.498, "bond_order": 0.77, "charge": 0.08, "angle_from_the_leaving_atom": 96}, {"atoms": "Si2–Ge4", "group": "GeH₃", "length_ang": 2.409, "bond_order": 0.92, "charge": 0.17, "angle_from_the_leaving_atom": 116}, {"atoms": "Si2–O7", "group": "O(O)", "length_ang": 1.748, "bond_order": 0.63, "charge": -0.53, "hydrogen_bonds_accepted": 1, "angle_from_the_leaving_atom": 119}]}, {"point": "saddle 4", "what": "Between the two ends of its descents, Si5–O6 forms, Si2–Si5 breaks, O6–O7 breaks, H21 moves from O1 to O10 and H27 moves from O10 to O7.", "unstable_mode_per_cm": "450i", "that_mode_mostly_changes": ["O6–O7", "Si5–O6"], "free_energy_at_25_C_kJ_per_mol": {"ωB97M-V": 118.4, "PBE0-D3(BJ)": 103.9, "r²SCAN-D4": 69.9, "LC-ωPBE-D3(BJ)": 142.1, "ωB97M-V in C-PCM": 114.3}, "energy_without_thermal_terms_by_ωB97M-V_kJ_per_mol": 65.1, "centre": "Si2", "centre's_charge": 0.82, "centre's_neighbours": [{"atoms": "Si2–Si5", "group": "SiH₃, which leaves", "length_ang": 2.438, "bond_order": 0.73, "charge": 0.38}, {"atoms": "Si2–O1", "group": "OH₂", "length_ang": 1.8, "bond_order": 0.51, "charge": -0.71, "hydrogen_bonds_accepted": 0, "angle_from_the_leaving_atom": 129}, {"atoms": "Si2–Ge3", "group": "GeH₃", "length_ang": 2.485, "bond_order": 0.79, "charge": 0.07, "angle_from_the_leaving_atom": 91}, {"atoms": "Si2–Ge4", "group": "GeH₃", "length_ang": 2.399, "bond_order": 0.92, "charge": 0.16, "angle_from_the_leaving_atom": 120}, {"atoms": "Si2–O6", "group": "O(O)", "length_ang": 1.739, "bond_order": 0.59, "charge": -0.59, "hydrogen_bonds_accepted": 0, "angle_from_the_leaving_atom": 70}], "other_changing_bonds": [{"atoms": "Si5–O6", "length_ang": 2.476, "bond_order": 0.17}, {"atoms": "O6–O7", "length_ang": 1.645, "bond_order": 0.78}], "other_imaginary_modes_counted_as_real_per_cm": ["13i"]}, "the products' complex"], "barrier_at_25_C_kJ_per_mol": {"ωB97M-V": 118.4, "PBE0-D3(BJ)": 103.9, "r²SCAN-D4": 69.9, "LC-ωPBE-D3(BJ)": 142.1, "ωB97M-V in C-PCM": 114.3}}, "net_reaction": {"about": "That bond's reaction with the neutral reagent, between separate molecules in the continuum with no explicit water, each at 1 mol/L but for water, which is pure. The path's own products may differ from these, as by taking up water. Against eight measured equilibria, ωB97M-V's net reactions are 28 kJ/mol (109%) too favourable for the four in which HF replaces a borate's OH, and 6 (47%) off on average for the rest.", "smiles": "OO + O[Si]([SiH3])([GeH3])[GeH3] >> O + O[Si]([GeH3])([GeH3])O[SiH3]", "free_energy_at_25_C_kJ_per_mol": {"ωB97M-V": -519.1, "PBE0-D3(BJ)": -490.8, "r²SCAN-D4": -505.4, "LC-ωPBE-D3(BJ)": -507.6, "CCSD(T)": -526.8, "ωB97M-V in C-PCM": -521.3}, "energy_without_thermal_terms_by_ωB97M-V_kJ_per_mol": -535.0}, "other_saddles_or_held_points": {"about": "These are the structures' own B3LYP-D4 energies, with no thermal terms, above the reactants' complex. None is on the paths above.", "list": [{"between": ["the reactants' complex", "an intermediate with the bond whole"], "is_a_saddle": true, "energy_kJ_per_mol": 88.7, "changing_bonds_ang": ["Si–O 2.02", "O–H 1.45", "O–H 1.15", "O–H 1.27", "O–H 1.06"]}, {"between": ["the products' complex", "an intermediate with the bond whole"], "is_a_saddle": true, "energy_kJ_per_mol": 98.8, "changing_bonds_ang": ["Si–Si 2.42", "Si–O 2.60", "Si–O 1.81", "O–O 1.57", "O–H 1.53", "O–H 1.03"]}]}, "starts_in_the_search": 8763, "series": ["Si(OH)–SiH₃, with SiH₃ or GeH₃ on the centre, in which what changes is the number of GeH₃ groups on the centre", "Si(GeH₃)₂(OH)–SiH₃ with each etchant"], "structures_ang": {"the separate cluster": ["O -1.210 1.393 1.135", "Si -0.273 0.333 0.229", "Si 0.037 1.386 -1.844", "Ge -1.386 -1.772 -0.071", "Ge 1.848 -0.059 1.283", "H -1.451 1.127 2.036", "H 0.862 0.504 -2.712", "H 0.740 2.688 -1.684", "H -1.265 1.635 -2.519", "H -1.662 -2.449 1.289", "H -2.736 -1.600 -0.801", "H -0.504 -2.723 -0.908", "H 2.630 1.258 1.482", "H 1.662 -0.716 2.669", "H 2.707 -1.005 0.417"], "the reactants' complex": ["O 1.427 -0.092 0.289", "Si 0.261 -1.270 0.037", "Ge 0.345 -1.878 -2.277", "Ge -1.915 -0.478 0.676", "Si 0.750 -3.171 1.337", "O 0.614 2.853 -1.054", "O 1.745 2.013 -1.350", "O 1.368 1.060 2.671", "O -1.308 1.775 -2.587", "O -0.292 2.907 1.570", "H 1.464 0.296 1.213", "H 1.699 -2.539 -2.611", "H 0.169 -0.673 -3.224", "H -0.777 -2.893 -2.578", "H -2.303 0.840 -0.028", "H -1.972 -0.217 2.198", "H -2.987 -1.535 0.334", "H 2.081 -3.734 0.983", "H 0.762 -2.830 2.787", "H -0.281 -4.219 1.111", "H -0.104 2.481 -1.642", "H 1.622 1.237 -0.736", "H 0.894 0.513 3.316", "H 0.717 1.755 2.387", "H -0.900 1.022 -3.047", "H -1.912 1.360 -1.949", "H -1.195 2.555 1.537", "H 0.027 2.861 0.637"], "saddle 1": ["O 0.261 -1.464 -0.390", "Si -0.251 -0.607 1.009", "Ge 0.937 -2.142 2.596", "Ge 0.923 1.345 1.792", "Si -2.391 -1.000 1.891", "O -1.032 0.626 -0.370", "O -1.825 -0.086 -1.358", "O 2.176 -0.177 -1.913", "O -0.646 2.173 -4.151", "O 0.510 1.847 -1.791", "H 0.538 -2.381 -0.242", "H 0.575 -1.917 4.093", "H 0.678 -3.663 2.363", "H 2.491 -2.020 2.559", "H 2.380 1.323 1.273", "H 0.995 1.289 3.336", "H 0.319 2.715 1.404", "H -2.327 -0.823 3.370", "H -3.477 -0.121 1.377", "H -2.804 -2.412 1.646", "H -1.242 -0.852 -1.546", "H -0.235 1.302 -1.101", "H 1.570 -0.727 -1.361", "H 2.975 -0.061 -1.375", "H -0.981 3.072 -4.300", "H -1.432 1.605 -4.209", "H 0.073 1.987 -2.684", "H 1.242 1.166 -1.921"], "intermediate 1": ["O -0.075 -1.627 -0.793", "Si -0.590 -0.748 0.599", "Ge 0.712 -2.288 2.148", "Ge 0.563 1.178 1.491", "Si -2.654 -1.280 1.588", "O -1.338 0.459 -0.643", "O -2.194 -0.198 -1.629", "O 1.642 -0.373 -2.523", "O 1.400 3.747 -1.207", "O 0.165 1.702 -2.233", "H 0.231 -2.531 -0.629", "H 0.323 -2.195 3.656", "H 0.596 -3.817 1.834", "H 2.256 -2.050 2.162", "H 2.019 1.226 0.964", "H 0.659 1.029 3.028", "H -0.055 2.572 1.213", "H -2.552 -1.036 3.055", "H -3.833 -0.515 1.091", "H -2.969 -2.729 1.420", "H -1.624 -0.943 -1.910", "H -0.468 1.268 -1.521", "H 1.591 -0.785 -3.400", "H 1.066 -0.925 -1.936", "H 1.270 3.732 -0.243", "H 2.362 3.692 -1.326", "H 0.665 2.482 -1.813", "H 0.833 0.954 -2.441"], "saddle 2": ["O -0.312 1.315 0.423", "Si -0.418 0.259 -0.931", "Ge -2.663 -0.273 -1.604", "Ge -0.092 2.142 -2.578", "Si 1.383 -0.913 -2.037", "O -0.092 -1.203 0.055", "O -0.973 -1.623 1.353", "O -0.721 0.452 2.775", "O 1.596 0.085 3.767", "O 2.205 -1.463 1.651", "H -0.441 2.257 0.237", "H -3.345 -1.338 -0.703", "H -3.585 0.969 -1.598", "H -2.685 -0.834 -3.045", "H 1.383 2.523 -2.905", "H -0.733 1.842 -3.963", "H -0.744 3.482 -2.116", "H 2.651 -0.219 -1.676", "H 1.146 -0.676 -3.491", "H 1.610 -2.373 -1.869", "H -1.835 -1.794 0.933", "H -0.532 0.974 1.916", "H 0.189 0.337 3.253", "H -0.923 -0.461 2.343", "H 1.598 -0.454 4.574", "H 1.921 -0.514 3.040", "H 1.436 -1.345 1.044", "H 2.977 -1.155 1.152"], "the products' complex": ["O -0.115 -1.571 0.096", "Si 0.015 -0.406 1.267", "Ge -1.779 -0.798 2.802", "Ge 2.204 -0.443 2.234", "Si -1.182 2.332 0.236", "O -0.149 1.087 0.568", "O -0.500 0.856 -3.256", "O 1.831 0.957 -1.834", "O -1.981 -0.987 -1.871", "O 2.020 -1.738 -1.473", "H 0.691 -1.718 -0.483", "H -1.794 0.277 3.907", "H -1.621 -2.178 3.472", "H -3.141 -0.763 2.077", "H 3.264 -0.018 1.195", "H 2.569 -1.852 2.746", "H 2.286 0.534 3.426", "H -1.523 3.043 1.492", "H -0.491 3.255 -0.692", "H -2.423 1.818 -0.389", "H -1.004 1.684 -3.260", "H -1.077 0.204 -2.784", "H 0.993 0.971 -2.362", "H 1.551 1.237 -0.948", "H -1.362 -1.279 -1.162", "H -2.178 -1.787 -2.381", "H 2.825 -1.956 -0.980", "H 2.074 -0.762 -1.645"], "saddle 3": ["O 0.242 -0.951 -0.546", "Si -0.542 0.519 0.003", "Ge 0.890 1.927 -1.571", "Ge 0.288 1.755 1.908", "Si -2.511 1.160 -1.111", "O -1.398 -0.522 1.250", "O -2.215 -1.584 0.661", "O 1.416 -1.274 -2.896", "O -0.016 -1.926 3.071", "O 1.359 -2.479 0.954", "H 0.680 -0.995 -1.446", "H 0.832 3.457 -1.265", "H 2.423 1.615 -1.569", "H 0.523 1.865 -3.091", "H 1.832 1.641 1.968", "H -0.028 3.258 1.717", "H -0.245 1.355 3.305", "H -3.792 0.918 -0.389", "H -2.436 2.619 -1.410", "H -2.607 0.466 -2.428", "H 0.816 -1.717 0.206", "H -1.550 -2.148 0.222", "H 0.811 -1.081 -3.631", "H 2.158 -0.662 -3.026", "H 0.432 -1.343 3.703", "H -0.581 -1.325 2.514", "H 0.927 -2.321 1.863", "H 2.295 -2.229 1.035"], "intermediate 2": ["O -1.344 -0.233 -0.661", "Si 0.496 -0.579 0.006", "Ge 2.793 -0.577 0.988", "Ge 1.246 -0.406 -2.278", "Si -0.087 -2.733 0.732", "O -0.992 1.290 1.467", "O 0.342 0.767 1.110", "O -3.335 -0.784 1.020", "O 0.836 3.097 -0.419", "O -1.404 2.182 -1.741", "H -1.461 0.684 -1.062", "H 3.729 -1.635 0.332", "H 2.832 -0.904 2.509", "H 3.564 0.767 0.852", "H 2.292 -1.517 -2.533", "H 1.970 0.940 -2.516", "H 0.151 -0.538 -3.362", "H 1.057 -3.646 0.463", "H -1.300 -3.304 0.087", "H -0.318 -2.723 2.204", "H -1.011 1.073 2.416", "H -2.093 -0.377 -0.013", "H -3.049 -0.738 1.946", "H -3.633 -1.699 0.898", "H 0.705 3.901 0.106", "H 0.826 2.365 0.232", "H -2.177 2.708 -1.483", "H -0.634 2.620 -1.299"], "saddle 4": ["O 0.790 -0.242 -0.092", "Si -0.425 1.036 0.263", "Ge 0.676 2.465 -1.446", "Ge -2.478 0.576 -0.889", "Si -0.326 2.839 1.901", "O -0.738 0.398 1.850", "O -1.139 -1.189 2.011", "O 1.148 -3.734 -0.910", "O 1.076 -1.416 -2.307", "O 1.179 -2.261 1.482", "H 0.903 -0.633 -1.051", "H -0.220 3.662 -1.867", "H 2.011 3.103 -0.965", "H 1.032 1.721 -2.765", "H -3.547 -0.133 -0.026", "H -3.105 1.889 -1.414", "H -2.225 -0.315 -2.130", "H 1.052 2.885 2.465", "H -0.508 4.100 1.121", "H -1.289 2.901 3.033", "H 1.002 -0.994 0.560", "H -1.584 -1.117 2.873", "H 1.945 -4.279 -1.002", "H 1.211 -3.336 -0.013", "H 1.103 -2.334 -1.926", "H 0.262 -1.374 -2.836", "H 0.319 -2.028 1.928", "H 1.877 -2.192 2.151"]}, "run_times": ["search by a learned potential (OrbMol-v2) plus a model of solvation (28 atoms): 825 s on 32 vCPUs (AMD EPYC).", "convergence of saddles, with the descents to their ends, by B3LYP-D4 in C-PCM water, in PySCF, 8 runs (28 atoms): 688 to 1,922 s each on 16 vCPUs (AMD EPYC, Intel Xeon).", "relaxation of the lowest candidates by B3LYP-D4 in C-PCM water, in PySCF, 5 runs (28 atoms): 216 to 771 s each on 16 vCPUs (AMD EPYC, Intel Xeon).", "vibrations by B3LYP-D4 in C-PCM water, in PySCF, 8 runs (28 atoms): 616 to 910 s each on 32 vCPUs (AMD EPYC, Intel Xeon).", "def2-TZVPD single points in PySCF, in four functionals in SMD water, and in ωB97M-V also in C-PCM and a vacuum, 13 runs (28 atoms): 510 to 878 s each on 8 vCPUs (AMD EPYC, Intel Xeon).", "search by a learned potential (OrbMol-v2) plus a model of solvation, 3 runs (13 to 16 atoms): 99 to 148 s each on 16 vCPUs (AMD EPYC).", "relaxation of the lowest candidates by B3LYP-D4 in C-PCM water, in PySCF, 2 runs (15 to 16 atoms): 201 to 229 s each on 8 vCPUs (AMD EPYC, Intel Xeon).", "vibrations by B3LYP-D4 in C-PCM water, in PySCF, 2 runs (15 to 16 atoms): 179 to 213 s each on 16 vCPUs (AMD EPYC).", "relaxation of the lowest candidates by B3LYP-D4 in C-PCM water, in PySCF, 3 runs (3 to 13 atoms): 17 to 130 s each on 4 vCPUs (AMD EPYC).", "vibrations by B3LYP-D4 in C-PCM water, in PySCF, 3 runs (3 to 13 atoms): 7 to 184 s each on 4 vCPUs (AMD EPYC, Intel Xeon).", "search by a learned potential (OrbMol-v2) plus a model of solvation, 2 runs (3 to 4 atoms): 10 to 60 s each on 4 vCPUs (AMD EPYC).", "def2-TZVPD single points in PySCF, in four functionals in SMD water, and in ωB97M-V also in C-PCM and a vacuum, 5 runs (3 to 16 atoms): 18 to 353 s each on 4 vCPUs (AMD EPYC, Intel Xeon)."]}